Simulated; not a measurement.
{"formula": "ZnNiHfO4", "space_group": "Imma", "property": "effective masses", "method": {"name": "r²SCAN+U without spin–orbit coupling or phonons, as the bare bands' conductivity masses, averaged over each edge's carriers at 300 K", "program": "The DFT code and BoltzTraP2 26.3.1", "known_error": "We have no test on magnets, whose masses depend strongly on the functional and the U."}, "notes": ["A carrier's mass is the harmonic mean over directions.", "The distance to the next band is the least at one k-point, among the states within 0.1 eV of the edge.", "The moments are held in their order, which a real crystal may have lost at 300 K. Another order, even of nearly the same energy, can halve or double a heavy mass.", "Values are capped at 50 mₑ. A heavier mass is only rough, and the interpolation's noise can make it far too light.", "These masses can depend strongly on the U, and with the same U two codes differed by a quarter in one of our tests. Real carriers in such a crystal may hop as small polarons, which are left out.", "The remaining notes are on the crystal's structure and ground state.", "In our tests on oxides of divalent Mn or Ni, the gap in r²SCAN with a U was mostly too narrow, by up to 1.8 eV.", "r²SCAN+U can choose the wrong magnetic order, or give one to a crystal that really has none."], "structure": {"cell": {"a": 5.993, "b": 6.284, "c": 8.55}, "sites": [["Zn", "4e", 0, 0.25, 0.6359], ["Ni", "4c", 0.25, 0.25, 0.25], ["Hf", "4a", 0, 0, 0], ["O", "8h", 0, 0.0179, 0.2414], ["O", "8i", 0.2306, 0.25, 0.0014]], "relaxed_in": "r²SCAN+U (U = 2.4 eV on Ni)", "starting_structure": "a calculated one from the Alexandria database"}, "values": {"electron_mass_mₑ": 0.39, "electron_masses_by_direction_mₑ": {"along c": 0.38, "along a": 0.38, "along b": 0.42}, "electron_density_of_states_mass_mₑ": 0.38, "effective_density_of_conduction_states_at_300_K_per_cm3": 6e+18, "distance_to_the_next_conduction_band_of_its_spin_eV": 0.42, "hole_mass_mₑ": 2.2, "hole_masses_by_direction_mₑ": {"along a": 0.76, "along b": 36, "along c": "over 50"}, "hole_density_of_states_mass_mₑ": 6.3, "effective_density_of_valence_states_at_300_K_per_cm3": 3.9e+20, "distance_to_the_next_valence_band_of_its_spin_eV": 0.16}, "ground_state": {"method": "r²SCAN+U", "program": "dft", "energy_above_hull_meV_per_atom": 65, "magnetic_order": "antiferromagnetic"}, "notes_on_the_results": {"notes": ["Holes: 0.76 mₑ along a, 36.4 along b and 150 along c, with a harmonic mean of 2.23. Their density-of-states mass, with all bands and valleys, is 6.26 mₑ. At the edge's own wavevector, the next band of its spin lies 0.22 eV lower. Among the states within 0.1 eV of the edge, that vertical distance falls to about 0.16 eV.", "The magnetic cell is twice as large as the crystal's primitive cell. That folds the bands, so the next band can be the same one, brought from another wavevector."]}, "run_times": {"this_property": ["r²SCAN+U single point with band energies, 6 runs (28 atoms, 144 k-points, spin-polarised): from 33 s (bands at 42 k-points) to 4.0 min (bands at 320 k-points) on 16 vCPUs, summing to 9.8 min.", "BoltzTraP2, band interpolation and Boltzmann transport (28 atoms, 6 bands, 444 irreducible k-points): 15 s on 4 vCPUs (AMD EPYC).", "Together these used 2.6 vCPU-hours."]}}